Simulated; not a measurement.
{"subject": "A step of wet etching: the Si–Sn bond of SiF₃–SnH₃, attacked in water by HF, with 3 further water molecules", "context": "The cluster is a free molecule that stands for one site of SiGeSn, with no lattice to hold it. The etchant is met in dilute HF. Clusters and etchants are crossed systematically, so this needn't be a workable etch, and one step's rate isn't a film's etch rate.", "cluster_smiles": "F[Si:1](F)(F)[SnH3:2]", "etchant_smiles": "[FH:3]", "numbered_atoms": "1 is the centre, 2 leaves it, and 3 or an atom like it attacks. Protons on N, O, S and halogens are free to move, so the names are of the starting forms.", "total_charge": 0, "method": {"search": "A learned potential (OrbMol-v2), with a correction for the solvent that we fitted to DFT, searched at random for the complexes, intermediates and saddles, with protons passing directly or by way of the other molecules. It kept only paths on which the named etchant breaks the named bond, though a water may bind the centre too, and which leave the cluster's other bonds whole. So an attack by another of the molecules, on another bond or on a capping group may be faster. Most of that search ran on a quicker network that we taught to copy the potential, which then refined the lowest. All structures are closed shells, so no path by way of radicals, or of the solid's own electrons and holes, was searched.", "structures_and_vibrations": "B3LYP-D4 in PySCF, in a C-PCM continuum of water with SMD's radii (but at least 2 Å for metals), then converged the lowest candidates, followed each saddle downhill to both its ends by relaxations in short steps, and gave the vibrations, by differences of its forces. Its basis is def2-SVP on H to F, and def2-TZVP on heavier atoms without the main groups' f functions, with diffuse functions on N, chalcogens and halogens. Every structure, vibration and energy here is from DFT or beyond. ", "energies": "Final energies are single points by PySCF, in the def2-TZVPD basis with density fitting, in SMD's continuum of water at 25 °C, with SMD18's radii for Br and I and at least 2 Å for each metal. Elements past Kr have def2's scalar-relativistic core potentials, and there is no other relativity, no spin–orbit coupling and no counterpoise correction. The second continuum is C-PCM, with 1.2 times the van der Waals radii (1.32 Å for H, and at least 2.4 Å for metals) and no surface tensions. The values in a vacuum are on the same structures. There most ions with two or more negative charges don't bind their last electrons, which only the basis holds in. CCSD(T) is a composite estimate of its basis limit in a vacuum, with ωB97M-V's solvation energy added: Hartree–Fock in quadruple zeta, MP2's correlation extrapolated from triple and quadruple zeta (both by PySCF), and Psi4's DLPNO-CCSD(T) less its local MP2 in triple zeta, with its normal cut-offs, but for a tight one on pairs and looser ones on triples. The bases are jun-cc-pV(n+d)Z for H, B to F and Al to Cl, cc-pwCVnZ for the d block, and aug-cc-pwCVnZ less its highest diffuse shell for the heavier p block, with core potentials from Cu on. The d block's outer cores and the heavier p block's d shells are correlated, and other cores are frozen. On 14 small reactions of ours, the local approximation was 0.014 eV (0.6% of their mean size) from canonical CCSD(T) on average, and at most 0.04 eV (3%), and bound every complex a little too weakly. ωB97M-V was repeated in def2-QZVPPD, as a check of the basis. Psi4 repeated ωB97M-V as a second code, with PCMSolver's IEF-PCM on the same spheres, in the median of five tilings. It began from PySCF's orbitals in a small basis, and took from PySCF SMD's surface tensions and any core potentials' integrals.", "charges_and_bond_orders": "Charges, Wiberg's bond orders (both in intrinsic atomic orbitals) and frontier levels are ωB97M-V's in SMD. Atoms are numbered by their lines in that point's own structure, and angles are in degrees.", "free_energies": "A free energy adds to each method's energy the zero-point and thermal terms of a rigid rotor and harmonic oscillator, with Grimme's free-rotor entropy for soft modes, at 1 mol/L. Each state is the lowest arrangement that was found for it, with no symmetry number or entropy of conformers, so values are for one bond. Changes of conformer and of hydrogen bonds, the moves of protons away from an intermediate's centre or within the reactants' and products' complexes, and a metal's uptake of water are all taken to be fast.", "barriers_and_rates": "The barrier is the largest rise in free energy along the path, from the separate reactants, their complex, or any intermediate that is reached before that rise's top. B3LYP-D4, with estimated thermal terms, judges which minima off the path are so reached. But where such a minimum seemed deep enough to raise the barrier, and its way in lay within about 30 kJ/mol of that top, ωB97M-V at 25 °C settles it for all methods. Every method's barrier is along the path that is lowest by ωB97M-V, which needn't be its own lowest. Rates are Eyring's, with no tunnelling or recrossing. The continuum is that of pure water at 25 °C at every temperature, which is a rough stand-in for a hot or concentrated bath, and its own entropy is counted in the energy. Bringing molecules together costs a gas's entropy here, so a barrier from the separate reactants probably grows too fast with temperature, by roughly 15 kJ/mol in 100 K, and these rates give no reliable activation energy."}, "known_errors": "These calculations missed their check against measurements, in every method. On 31 measured rates of molecules in water, ωB97M-V's barriers are 13 kJ/mol (17%) off on average, which is over a hundredfold in rate. It orders 49 of 53 clearly different pairs of molecules' rates rightly, but its differences are about as far off as the measured ones are large. Against 19 etch rates of Si, Ge and their compounds, each taken as one site's barrier, it's 27 kJ/mol (30%) off, and orders only 16 of 21 clear pairs rightly, so it doesn't predict selectivities. Its 22 activation energies are 30 kJ/mol (51%) too low on average. No molecule tested an oxidation, fluoride's attack on Si, or any bond of Si or Ge but Si–O, and nothing tested HfO₂, ZrO₂, a low-k film or any III–V compound but AlN. In our own tests, three new searches in place of the one, with an earlier and less thorough way of following them up, moved 102 barriers by 4 kJ/mol (6%) on average, 13 of them by over 10, and by at most 26. Converging and vibrating the structures again in a triple-zeta basis on every atom moved 21 smaller cases' barriers by 1.2 kJ/mol (1.4%) on average, and by at most 4. The forces leave out the grid's response. Adding it, on a finer grid, moved 34 structures' free energies by 0.3 kJ/mol on average (0.4% of a typical barrier), and by at most 3.", "separate_reactants": {"about": "The zero of every level is the cluster alone at 1 mol/L, and the etchant together with its waters at 1 mol/L, each in the continuum.", "cluster": {"centre": "Si2", "centre's_charge": 1.6, "centre's_neighbours": [{"atoms": "Si2–Sn5", "group": "SnH₃, which leaves", "length_ang": 2.579, "bond_order": 0.9, "charge": 0.53}, {"atoms": "Si2–F1", "group": "F", "length_ang": 1.61, "bond_order": 0.64, "charge": -0.58, "hydrogen_bonds_accepted": 0, "angle_from_the_leaving_atom": 114}, {"atoms": "Si2–F3", "group": "F", "length_ang": 1.61, "bond_order": 0.64, "charge": -0.58, "hydrogen_bonds_accepted": 0, "angle_from_the_leaving_atom": 114}, {"atoms": "Si2–F4", "group": "F", "length_ang": 1.61, "bond_order": 0.64, "charge": -0.58, "hydrogen_bonds_accepted": 0, "angle_from_the_leaving_atom": 114}], "highest_filled_eV": -10.569, "lowest_empty_eV": 0.717}, "etchant_with_its_waters": {"molecules": "HF + 3 H₂O", "highest_filled_eV": -11.694}}, "mechanism": "associative: the centre takes a new group, and the bond breaks afterwards", "lowest_path_found": [{"point": "the reactants' complex", "molecules": "SiSnH₃F₃ + HF + 3 H₂O", "free_energy_at_25_C_kJ_per_mol": {"ωB97M-V": 29.0, "PBE0-D3(BJ)": 31.7, "r²SCAN-D4": 27.7, "LC-ωPBE-D3(BJ)": 30.9, "CCSD(T)": 33.3, "ωB97M-V in C-PCM": 28.1}, "energy_without_thermal_terms_by_ωB97M-V_kJ_per_mol": -20.6, "centre": "Si2", "centre's_charge": 1.58, "centre's_neighbours": [{"atoms": "Si2–Sn5", "group": "SnH₃, which leaves", "length_ang": 2.567, "bond_order": 0.91, "charge": 0.52}, {"atoms": "Si2–F1", "group": "F", "length_ang": 1.61, "bond_order": 0.64, "charge": -0.58, "hydrogen_bonds_accepted": 0, "angle_from_the_leaving_atom": 117}, {"atoms": "Si2–F3", "group": "F", "length_ang": 1.621, "bond_order": 0.62, "charge": -0.59, "hydrogen_bonds_accepted": 0, "angle_from_the_leaving_atom": 111}, {"atoms": "Si2–F4", "group": "F", "length_ang": 1.61, "bond_order": 0.64, "charge": -0.58, "hydrogen_bonds_accepted": 0, "angle_from_the_leaving_atom": 117}]}, {"point": "saddle 1", "what": "Between the two ends of its descents, Si2–F6 forms, H13 moves from F6 to O7 and H15 moves from O7 to O9.", "unstable_mode_per_cm": "73i", "that_mode_mostly_changes": ["Si2–F6", "F6–H13"], "free_energy_at_25_C_kJ_per_mol": {"ωB97M-V": 35.1, "PBE0-D3(BJ)": 36.3, "r²SCAN-D4": 28.3, "LC-ωPBE-D3(BJ)": 36.0, "CCSD(T)": 45.8, "ωB97M-V in C-PCM": 43.5}, "energy_without_thermal_terms_by_ωB97M-V_kJ_per_mol": -17.4, "centre": "Si2", "centre's_charge": 1.59, "centre's_neighbours": [{"atoms": "Si2–Sn5", "group": "SnH₃, which leaves", "length_ang": 2.567, "bond_order": 0.91, "charge": 0.5}, {"atoms": "Si2–F1", "group": "F", "length_ang": 1.634, "bond_order": 0.6, "charge": -0.6, "hydrogen_bonds_accepted": 0, "angle_from_the_leaving_atom": 106}, {"atoms": "Si2–F3", "group": "F", "length_ang": 1.613, "bond_order": 0.63, "charge": -0.58, "hydrogen_bonds_accepted": 0, "angle_from_the_leaving_atom": 120}, {"atoms": "Si2–F4", "group": "F", "length_ang": 1.612, "bond_order": 0.63, "charge": -0.58, "hydrogen_bonds_accepted": 0, "angle_from_the_leaving_atom": 120}, {"atoms": "Si2–F6", "group": "F", "length_ang": 2.422, "bond_order": 0.14, "charge": -0.61, "hydrogen_bonds_accepted": 2, "angle_from_the_leaving_atom": 77}], "other_changing_bonds": [{"atoms": "F6–H13", "length_ang": 1.247, "bond_order": 0.32}, {"atoms": "O7–H13", "length_ang": 1.121, "bond_order": 0.51}, {"atoms": "O7–H15", "length_ang": 1.031, "bond_order": 0.64}, {"atoms": "O9–H15", "length_ang": 1.539, "bond_order": 0.19}]}, {"point": "intermediate 1", "what": "an adduct", "molecules": "SiSnH₃F₄⁻ + H₃O⁺ + 2 H₂O", "free_energy_at_25_C_kJ_per_mol": {"ωB97M-V": 5.0, "PBE0-D3(BJ)": 5.8, "r²SCAN-D4": 0.5, "LC-ωPBE-D3(BJ)": 5.2, "CCSD(T)": 14.1, "ωB97M-V in C-PCM": 22.6}, "energy_without_thermal_terms_by_ωB97M-V_kJ_per_mol": -51.5, "centre": "Si2", "centre's_charge": 1.65, "centre's_neighbours": [{"atoms": "Si2–Sn5", "group": "SnH₃, which leaves", "length_ang": 2.586, "bond_order": 0.87, "charge": 0.4}, {"atoms": "Si2–F1", "group": "F", "length_ang": 1.639, "bond_order": 0.6, "charge": -0.6, "hydrogen_bonds_accepted": 0, "angle_from_the_leaving_atom": 125}, {"atoms": "Si2–F3", "group": "F", "length_ang": 1.698, "bond_order": 0.51, "charge": -0.64, "hydrogen_bonds_accepted": 0, "angle_from_the_leaving_atom": 91}, {"atoms": "Si2–F4", "group": "F", "length_ang": 1.641, "bond_order": 0.59, "charge": -0.6, "hydrogen_bonds_accepted": 0, "angle_from_the_leaving_atom": 123}, {"atoms": "Si2–F6", "group": "F", "length_ang": 1.762, "bond_order": 0.44, "charge": -0.61, "hydrogen_bonds_accepted": 1, "angle_from_the_leaving_atom": 90}]}, {"point": "saddle 2", "what": "Between the two ends of its descents, Si2–Sn5 breaks.", "unstable_mode_per_cm": "72i", "that_mode_mostly_changes": ["Si2–Sn5"], "free_energy_at_25_C_kJ_per_mol": {"ωB97M-V": 59.6, "PBE0-D3(BJ)": 57.4, "r²SCAN-D4": 43.5, "LC-ωPBE-D3(BJ)": 81.8, "CCSD(T)": 64.0, "ωB97M-V in C-PCM": 66.5}, "energy_without_thermal_terms_by_ωB97M-V_kJ_per_mol": 6.6, "centre": "Si2", "centre's_charge": 2.13, "centre's_neighbours": [{"atoms": "Si2–Sn5", "group": "SnH₃, which leaves", "length_ang": 3.463, "bond_order": 0.18, "charge": -0.1}, {"atoms": "Si2–F1", "group": "F", "length_ang": 1.579, "bond_order": 0.67, "charge": -0.56, "hydrogen_bonds_accepted": 0, "angle_from_the_leaving_atom": 81}, {"atoms": "Si2–F3", "group": "F", "length_ang": 1.58, "bond_order": 0.67, "charge": -0.55, "hydrogen_bonds_accepted": 0, "angle_from_the_leaving_atom": 75}, {"atoms": "Si2–F4", "group": "F", "length_ang": 1.593, "bond_order": 0.65, "charge": -0.57, "hydrogen_bonds_accepted": 0, "angle_from_the_leaving_atom": 176}, {"atoms": "Si2–F6", "group": "F", "length_ang": 1.579, "bond_order": 0.67, "charge": -0.55, "hydrogen_bonds_accepted": 0, "angle_from_the_leaving_atom": 75}]}, {"point": "intermediate 2", "what": "an intermediate with the bond broken and a new group on the centre", "molecules": "SiF₄ + SnH₃⁻ + H₃O⁺ + 2 H₂O", "free_energy_at_25_C_kJ_per_mol": {"ωB97M-V": 48.3, "PBE0-D3(BJ)": 50.7, "r²SCAN-D4": 28.5, "LC-ωPBE-D3(BJ)": 77.9, "CCSD(T)": 48.8, "ωB97M-V in C-PCM": 54.7}, "energy_without_thermal_terms_by_ωB97M-V_kJ_per_mol": -5.8, "centre": "Si2", "centre's_charge": 2.17, "centre's_neighbours": [{"atoms": "Si2–Sn5", "group": "SnH₃, which leaves", "length_ang": 4.481, "bond_order": 0, "charge": -0.09}, {"atoms": "Si2–F1", "group": "F", "length_ang": 1.579, "bond_order": 0.67, "charge": -0.56, "hydrogen_bonds_accepted": 0, "angle_from_the_leaving_atom": 169}, {"atoms": "Si2–F3", "group": "F", "length_ang": 1.572, "bond_order": 0.68, "charge": -0.56, "hydrogen_bonds_accepted": 0, "angle_from_the_leaving_atom": 62}, {"atoms": "Si2–F4", "group": "F", "length_ang": 1.572, "bond_order": 0.68, "charge": -0.56, "hydrogen_bonds_accepted": 0, "angle_from_the_leaving_atom": 69}, {"atoms": "Si2–F6", "group": "F", "length_ang": 1.582, "bond_order": 0.66, "charge": -0.57, "hydrogen_bonds_accepted": 0, "angle_from_the_leaving_atom": 85}]}, {"point": "held point 1", "what": "No lower saddle was found for this part, in which Si2–O8 forms and H15 moves from O7 to O9. In its place this is the structure relaxed with Si2–O8 held apart, from which DFT falls to the bonded side when it's let go.", "force_left_on_that_bond_eV_per_ang": 0.06, "free_energy_at_25_C_kJ_per_mol": {"ωB97M-V": 50.3, "PBE0-D3(BJ)": 49.5, "r²SCAN-D4": 32.7, "LC-ωPBE-D3(BJ)": 72.2, "CCSD(T)": 49.7, "ωB97M-V in C-PCM": 53.7}, "energy_without_thermal_terms_by_ωB97M-V_kJ_per_mol": 3.4, "centre": "Si2", "centre's_charge": 2.21, "centre's_neighbours": [{"atoms": "Si2–Sn5", "group": "SnH₃, which leaves", "length_ang": 4.565, "bond_order": 0, "charge": -0.18}, {"atoms": "Si2–F1", "group": "F", "length_ang": 1.574, "bond_order": 0.68, "charge": -0.56, "hydrogen_bonds_accepted": 0, "angle_from_the_leaving_atom": 124}, {"atoms": "Si2–F3", "group": "F", "length_ang": 1.572, "bond_order": 0.68, "charge": -0.56, "hydrogen_bonds_accepted": 0, "angle_from_the_leaving_atom": 126}, {"atoms": "Si2–F4", "group": "F", "length_ang": 1.57, "bond_order": 0.68, "charge": -0.55, "hydrogen_bonds_accepted": 0, "angle_from_the_leaving_atom": 63}, {"atoms": "Si2–F6", "group": "F", "length_ang": 1.57, "bond_order": 0.68, "charge": -0.55, "hydrogen_bonds_accepted": 0, "angle_from_the_leaving_atom": 47}, {"atoms": "Si2–O8", "group": "OH₂", "length_ang": 3.368, "bond_order": 0, "charge": -0.7, "hydrogen_bonds_accepted": 1, "angle_from_the_leaving_atom": 55}]}, {"point": "intermediate 3", "what": "an intermediate with the bond broken and a new group on the centre", "molecules": "SiH₂OF₄ + SnH₃⁻ + H₃O⁺ + H₂O", "free_energy_at_25_C_kJ_per_mol": {"ωB97M-V": 42.9, "PBE0-D3(BJ)": 41.6, "r²SCAN-D4": 19.4, "LC-ωPBE-D3(BJ)": 68.4, "CCSD(T)": 46.9, "ωB97M-V in C-PCM": 58.7}, "energy_without_thermal_terms_by_ωB97M-V_kJ_per_mol": -21.4, "centre": "Si2", "centre's_charge": 2.1, "centre's_neighbours": [{"atoms": "Si2–Sn5", "group": "SnH₃, which leaves", "length_ang": 5.269, "bond_order": 0, "charge": -0.0}, {"atoms": "Si2–F1", "group": "F", "length_ang": 1.648, "bond_order": 0.58, "charge": -0.62, "hydrogen_bonds_accepted": 0, "angle_from_the_leaving_atom": 148}, {"atoms": "Si2–F3", "group": "F", "length_ang": 1.615, "bond_order": 0.62, "charge": -0.59, "hydrogen_bonds_accepted": 0, "angle_from_the_leaving_atom": 118}, {"atoms": "Si2–F4", "group": "F", "length_ang": 1.614, "bond_order": 0.62, "charge": -0.59, "hydrogen_bonds_accepted": 0, "angle_from_the_leaving_atom": 76}, {"atoms": "Si2–F6", "group": "F", "length_ang": 1.63, "bond_order": 0.59, "charge": -0.57, "hydrogen_bonds_accepted": 1, "angle_from_the_leaving_atom": 68}, {"atoms": "Si2–O7", "group": "OH₂", "length_ang": 1.838, "bond_order": 0.45, "charge": -0.69, "hydrogen_bonds_accepted": 0, "angle_from_the_leaving_atom": 34}]}, {"point": "saddle 3", "what": "Between the two ends of its descents, H19 moves from O9 to Sn5.", "unstable_mode_per_cm": "1235i", "that_mode_mostly_changes": ["O9–H19", "Sn5–H19"], "free_energy_at_25_C_kJ_per_mol": {"ωB97M-V": 36.3, "PBE0-D3(BJ)": 36.8, "r²SCAN-D4": 16.6, "LC-ωPBE-D3(BJ)": 50.3, "CCSD(T)": 39.9, "ωB97M-V in C-PCM": 41.3}, "energy_without_thermal_terms_by_ωB97M-V_kJ_per_mol": -13.3, "note": "By ωB97M-V, with the thermal terms, it lies under a neighbouring minimum, and so is no barrier from that side.", "centre": "Si2", "centre's_charge": 2.1, "centre's_neighbours": [{"atoms": "Si2–Sn5", "group": "SnH₃, which leaves", "length_ang": 4.703, "bond_order": 0, "charge": 0.12}, {"atoms": "Si2–F1", "group": "F", "length_ang": 1.615, "bond_order": 0.62, "charge": -0.59, "hydrogen_bonds_accepted": 0, "angle_from_the_leaving_atom": 53}, {"atoms": "Si2–F3", "group": "F", "length_ang": 1.65, "bond_order": 0.58, "charge": -0.62, "hydrogen_bonds_accepted": 0, "angle_from_the_leaving_atom": 136}, {"atoms": "Si2–F4", "group": "F", "length_ang": 1.615, "bond_order": 0.62, "charge": -0.59, "hydrogen_bonds_accepted": 0, "angle_from_the_leaving_atom": 81}, {"atoms": "Si2–F6", "group": "F", "length_ang": 1.615, "bond_order": 0.61, "charge": -0.59, "hydrogen_bonds_accepted": 0, "angle_from_the_leaving_atom": 127}, {"atoms": "Si2–O7", "group": "OH₂", "length_ang": 1.858, "bond_order": 0.43, "charge": -0.69, "hydrogen_bonds_accepted": 0, "angle_from_the_leaving_atom": 47}], "other_changing_bonds": [{"atoms": "Sn5–H19", "length_ang": 2.024, "bond_order": 0.53}, {"atoms": "O9–H19", "length_ang": 1.222, "bond_order": 0.39}]}, {"point": "the products' complex", "molecules": "SiH₄O₂F₄ + SnH₄ + H₂O", "free_energy_at_25_C_kJ_per_mol": {"ωB97M-V": -86.7, "PBE0-D3(BJ)": -61.9, "r²SCAN-D4": -84.6, "LC-ωPBE-D3(BJ)": -78.3, "CCSD(T)": -80.2, "ωB97M-V in C-PCM": -77.1}, "energy_without_thermal_terms_by_ωB97M-V_kJ_per_mol": -146.8, "centre": "Si2", "centre's_charge": 2.02, "centre's_neighbours": [{"atoms": "Si2–Sn5", "group": "SnH₄, which leaves", "length_ang": 4.687, "bond_order": 0, "charge": 0.68}, {"atoms": "Si2–F1", "group": "F", "length_ang": 1.663, "bond_order": 0.53, "charge": -0.62, "hydrogen_bonds_accepted": 0}, {"atoms": "Si2–F3", "group": "F", "length_ang": 1.667, "bond_order": 0.53, "charge": -0.63, "hydrogen_bonds_accepted": 0}, {"atoms": "Si2–F4", "group": "F", "length_ang": 1.656, "bond_order": 0.56, "charge": -0.63, "hydrogen_bonds_accepted": 0}, {"atoms": "Si2–F6", "group": "F", "length_ang": 1.664, "bond_order": 0.55, "charge": -0.63, "hydrogen_bonds_accepted": 0}, {"atoms": "Si2–O7", "group": "OH₂", "length_ang": 1.947, "bond_order": 0.35, "charge": -0.67, "hydrogen_bonds_accepted": 0}, {"atoms": "Si2–O9", "group": "OH₂", "length_ang": 1.866, "bond_order": 0.41, "charge": -0.7, "hydrogen_bonds_accepted": 0}]}], "barrier": {"at_25_C_kJ_per_mol": {"ωB97M-V": 59.6, "PBE0-D3(BJ)": 57.4, "r²SCAN-D4": 43.5, "LC-ωPBE-D3(BJ)": 81.8, "CCSD(T)": 64.0, "ωB97M-V in C-PCM": 66.5}, "range_over_the_methods_kJ_per_mol": 38.3, "that_range_as_percent_of_ωB97M-V's_barrier": 64, "by_ωB97M-V_it_runs": "from the separate reactants to saddle 2", "its_parts_by_ωB97M-V_kJ_per_mol": {"energy_in_a_vacuum": 52.2, "the_continuum": -45.6, "zero_point_energy": 2.8, "thermal_enthalpy": 0.1, "minus_T_times_entropy": 50.1}, "the_same_rise_by_the_structures'_B3LYP-D4_kJ_per_mol": 77.7, "the_same_rise_in_repeats_kJ_per_mol": {"ωB97M-V/def2-QZVPPD": 57.9, "ωB97M-V by Psi4": 59.2}}, "rates": [{"celsius": 25, "barrier_by_ωB97M-V_kJ_per_mol": 59.6, "log10_of_the_rate_per_second_with_1_mol_per_L_of_etchant": {"ωB97M-V": 2.3, "PBE0-D3(BJ)": 2.7, "r²SCAN-D4": 5.2, "LC-ωPBE-D3(BJ)": -1.5, "CCSD(T)": 1.6, "ωB97M-V in C-PCM": 1.1}, "log10_of_the_dilute_rate_constant_from_the_separate_reactants_by_ωB97M-V_L_per_mol_s": 2.3}, {"celsius": 80, "barrier_by_ωB97M-V_kJ_per_mol": 69.7, "log10_of_the_rate_per_second_with_1_mol_per_L_of_etchant": {"ωB97M-V": 2.6, "PBE0-D3(BJ)": 2.9, "r²SCAN-D4": 4.9, "LC-ωPBE-D3(BJ)": -0.7, "CCSD(T)": 1.9, "ωB97M-V in C-PCM": 1.5}}], "another_path": {"mechanism": "associative: the centre takes a new group, and the bond breaks afterwards", "points": ["the reactants' complex", "saddle 1", "intermediate 1", {"point": "saddle 4", "what": "Between the two ends of its descents, Si2–O7 forms.", "unstable_mode_per_cm": "54i", "that_mode_mostly_changes": ["Si2–O7"], "free_energy_at_25_C_kJ_per_mol": {"ωB97M-V": 40.1, "PBE0-D3(BJ)": 49.5, "r²SCAN-D4": 35.3, "LC-ωPBE-D3(BJ)": 47.0, "CCSD(T)": 52.9, "ωB97M-V in C-PCM": 52.8}, "energy_without_thermal_terms_by_ωB97M-V_kJ_per_mol": -18.6, "centre": "Si2", "centre's_charge": 1.64, "centre's_neighbours": [{"atoms": "Si2–Sn5", "group": "SnH₃, which leaves", "length_ang": 2.594, "bond_order": 0.86, "charge": 0.37}, {"atoms": "Si2–F1", "group": "F", "length_ang": 1.752, "bond_order": 0.45, "charge": -0.59, "hydrogen_bonds_accepted": 1, "angle_from_the_leaving_atom": 89}, {"atoms": "Si2–F3", "group": "F", "length_ang": 1.645, "bond_order": 0.57, "charge": -0.61, "hydrogen_bonds_accepted": 0, "angle_from_the_leaving_atom": 107}, {"atoms": "Si2–F4", "group": "F", "length_ang": 1.673, "bond_order": 0.55, "charge": -0.59, "hydrogen_bonds_accepted": 1, "angle_from_the_leaving_atom": 154}, {"atoms": "Si2–F6", "group": "F", "length_ang": 1.688, "bond_order": 0.52, "charge": -0.63, "hydrogen_bonds_accepted": 0, "angle_from_the_leaving_atom": 91}, {"atoms": "Si2–O7", "group": "OH₂", "length_ang": 2.648, "bond_order": 0.11, "charge": -0.75, "hydrogen_bonds_accepted": 0, "angle_from_the_leaving_atom": 78}]}, {"point": "intermediate 4", "what": "an adduct", "molecules": "SiSnH₅OF₄⁻ + H₃O⁺ + H₂O", "free_energy_at_25_C_kJ_per_mol": {"ωB97M-V": 32.9, "PBE0-D3(BJ)": 42.1, "r²SCAN-D4": 26.3, "LC-ωPBE-D3(BJ)": 38.0, "CCSD(T)": 46.9, "ωB97M-V in C-PCM": 48.9}, "energy_without_thermal_terms_by_ωB97M-V_kJ_per_mol": -32.2, "centre": "Si2", "centre's_charge": 1.65, "centre's_neighbours": [{"atoms": "Si2–Sn5", "group": "SnH₃, which leaves", "length_ang": 2.617, "bond_order": 0.81, "charge": 0.3}, {"atoms": "Si2–F1", "group": "F", "length_ang": 1.689, "bond_order": 0.52, "charge": -0.64, "hydrogen_bonds_accepted": 0, "angle_from_the_leaving_atom": 94}, {"atoms": "Si2–F3", "group": "F", "length_ang": 1.718, "bond_order": 0.48, "charge": -0.61, "hydrogen_bonds_accepted": 1, "angle_from_the_leaving_atom": 96}, {"atoms": "Si2–F4", "group": "F", "length_ang": 1.684, "bond_order": 0.52, "charge": -0.63, "hydrogen_bonds_accepted": 0, "angle_from_the_leaving_atom": 97}, {"atoms": "Si2–F6", "group": "F", "length_ang": 1.742, "bond_order": 0.45, "charge": -0.6, "hydrogen_bonds_accepted": 1, "angle_from_the_leaving_atom": 94}, {"atoms": "Si2–O7", "group": "OH₂", "length_ang": 1.977, "bond_order": 0.34, "charge": -0.66, "hydrogen_bonds_accepted": 0, "angle_from_the_leaving_atom": 178}]}, {"point": "saddle 5", "what": "Between the two ends of its descents, Si2–Sn5 breaks.", "unstable_mode_per_cm": "49i", "that_mode_mostly_changes": ["Si2–Sn5"], "free_energy_at_25_C_kJ_per_mol": {"ωB97M-V": 59.8, "PBE0-D3(BJ)": 65.0, "r²SCAN-D4": 43.7, "LC-ωPBE-D3(BJ)": 83.6, "CCSD(T)": 66.8, "ωB97M-V in C-PCM": 73.8}, "energy_without_thermal_terms_by_ωB97M-V_kJ_per_mol": 1.7, "centre": "Si2", "centre's_charge": 2.06, "centre's_neighbours": [{"atoms": "Si2–Sn5", "group": "SnH₃, which leaves", "length_ang": 3.702, "bond_order": 0.09, "charge": -0.09}, {"atoms": "Si2–F1", "group": "F", "length_ang": 1.632, "bond_order": 0.59, "charge": -0.6, "hydrogen_bonds_accepted": 0, "angle_from_the_leaving_atom": 81}, {"atoms": "Si2–F3", "group": "F", "length_ang": 1.615, "bond_order": 0.61, "charge": -0.6, "hydrogen_bonds_accepted": 0, "angle_from_the_leaving_atom": 173}, {"atoms": "Si2–F4", "group": "F", "length_ang": 1.644, "bond_order": 0.59, "charge": -0.61, "hydrogen_bonds_accepted": 0, "angle_from_the_leaving_atom": 85}, {"atoms": "Si2–F6", "group": "F", "length_ang": 1.632, "bond_order": 0.58, "charge": -0.6, "hydrogen_bonds_accepted": 0, "angle_from_the_leaving_atom": 69}, {"atoms": "Si2–O7", "group": "OH₂", "length_ang": 1.831, "bond_order": 0.44, "charge": -0.69, "hydrogen_bonds_accepted": 0, "angle_from_the_leaving_atom": 80}], "other_imaginary_modes_counted_as_real_per_cm": ["9i"]}, "intermediate 3", "saddle 3", "the products' complex"], "barrier_at_25_C_kJ_per_mol": {"ωB97M-V": 59.8, "PBE0-D3(BJ)": 65.0, "r²SCAN-D4": 43.7, "LC-ωPBE-D3(BJ)": 83.6, "CCSD(T)": 66.8, "ωB97M-V in C-PCM": 73.8}}, "net_reaction": {"about": "That bond's reaction with the neutral reagent, between separate molecules in the continuum with no explicit water, each at 1 mol/L but for water, which is pure. Against eight measured equilibria, ωB97M-V's net reactions are 28 kJ/mol (109%) too favourable for the four in which HF replaces a borate's OH, and 6 (47%) off on average for the rest. Against the NBS tables (Wagman et al., J. Phys. Chem. Ref. Data 11, Suppl. 2, 1982), ωB97M-V in SMD hydrates a lone HF 14 kJ/mol (43%) too weakly, and a water 4 kJ/mol (16%) too strongly, which by itself makes the side with HF too high.", "smiles": "F + F[Si](F)(F)[SnH3] >> F[Si](F)(F)F + [SnH4]", "free_energy_at_25_C_kJ_per_mol": {"ωB97M-V": -107.1, "PBE0-D3(BJ)": -94.0, "r²SCAN-D4": -113.9, "LC-ωPBE-D3(BJ)": -97.9, "CCSD(T)": -111.3, "ωB97M-V in C-PCM": -114.9}, "energy_without_thermal_terms_by_ωB97M-V_kJ_per_mol": -98.9}, "other_saddles_or_held_points": {"about": "These are the structures' own B3LYP-D4 energies, with no thermal terms, above the reactants' complex. None is on the paths above.", "list": [{"between": ["the products' complex", "an intermediate with the bond broken and a new group on the centre"], "is_a_saddle": true, "energy_kJ_per_mol": 25.4, "changing_bonds_ang": ["Sn–H 2.03", "O–H 1.22"]}, {"between": ["intermediate 3", "an intermediate with the bond broken and a new group on the centre"], "is_a_saddle": true, "energy_kJ_per_mol": 33.8, "changing_bonds_ang": ["O–H 1.28", "O–H 1.14"]}, {"between": ["intermediate 4", "an intermediate with the bond broken and a new group on the centre"], "is_a_saddle": true, "energy_kJ_per_mol": 44.1, "changing_bonds_ang": ["Si–Sn 3.30", "O–H 1.45", "O–H 1.05"]}]}, "starts_in_the_search": 7806, "series": ["MF₃–M′H₃, in which what changes is the elements M and M′", "SiF₃–SnH₃ with each etchant"], "structures_ang": {"the separate cluster": ["F 1.428 -1.895 -0.306", "Si 1.180 -0.327 -0.040", "F 2.034 0.405 -1.192", "F 2.000 -0.024 1.311", "Sn -1.304 0.361 0.045", "H -2.051 -0.319 -1.328", "H -1.344 2.065 0.016", "H -1.942 -0.267 1.495"], "the reactants' complex": ["F 0.347 1.482 -2.161", "Si -0.500 1.833 -0.838", "F -0.627 3.445 -0.949", "F 0.512 1.670 0.403", "Sn -2.815 0.749 -0.596", "F 2.814 -1.044 1.828", "O -0.022 -0.908 -0.620", "O 2.651 -0.777 -0.573", "O 0.057 -1.500 2.038", "H -3.999 1.982 -0.660", "H -2.856 -0.045 0.913", "H -3.015 -0.347 -1.886", "H 1.666 -0.817 -0.724", "H -0.455 -1.596 -1.148", "H -0.372 -0.806 2.561", "H 1.017 -1.333 2.133", "H 2.785 -0.908 0.816", "H 2.929 0.106 -0.863", "H -0.116 -1.186 0.327"], "saddle 1": ["F 3.118 0.050 -2.794", "Si 1.744 -0.326 -1.993", "F 0.661 0.185 -3.074", "F 1.817 -1.934 -2.087", "Sn 1.916 0.834 0.291", "F -0.327 -0.958 -0.909", "O -2.016 0.688 -0.731", "O -0.720 -1.737 1.652", "O -2.515 0.313 1.751", "H 0.550 1.833 0.504", "H 1.983 -0.363 1.506", "H 3.346 1.777 0.321", "H -1.207 -0.076 -0.862", "H -1.626 1.567 -0.883", "H -2.265 0.639 0.268", "H 0.100 -1.546 2.134", "H -0.496 -1.549 0.711", "H -2.204 1.029 2.327", "H -1.860 -0.426 1.868"], "intermediate 1": ["F 2.993 -1.494 1.667", "Si 2.215 -0.628 0.513", "F 3.441 -0.959 -0.614", "F 2.632 0.958 0.546", "Sn 0.437 -1.593 -1.097", "F 0.961 -0.273 1.699", "O -0.250 2.367 -1.045", "O -1.038 1.284 1.129", "O -2.975 -0.234 0.450", "H 1.050 -2.881 -2.060", "H -0.969 -2.194 -0.301", "H -0.115 -0.387 -2.199", "H -0.017 1.633 -1.640", "H 0.578 2.858 -0.914", "H -3.532 -0.519 1.193", "H -0.724 1.747 0.262", "H -1.835 0.674 0.885", "H -0.288 0.690 1.416", "H -2.562 -1.049 0.112"], "saddle 2": ["F 0.099 -1.932 3.174", "Si -0.855 -1.069 2.259", "F -0.493 0.466 2.178", "F -2.236 -1.075 3.054", "Sn 2.037 -0.919 0.359", "F -1.231 -1.738 0.878", "O 0.491 2.512 -0.383", "O -0.696 -0.813 -2.340", "O -1.534 1.244 -1.164", "H 1.695 -1.332 -1.369", "H 2.449 0.783 -0.095", "H 3.743 -1.436 0.206", "H -1.203 0.359 -1.625", "H 0.356 2.938 0.480", "H 1.236 1.880 -0.245", "H -1.249 -1.594 -2.177", "H 0.193 -1.046 -1.982", "H -0.699 1.767 -0.798", "H -2.103 1.005 -0.410"], "intermediate 2": ["F -1.907 1.881 2.383", "Si -0.964 1.895 1.117", "F -1.788 1.576 -0.184", "F 0.295 0.987 1.367", "Sn 1.303 1.202 -2.686", "F -0.452 3.387 0.993", "O -1.835 -0.765 1.274", "O -0.272 -1.681 -0.574", "O 2.131 -1.496 0.206", "H -0.018 -0.026 -2.382", "H 2.500 0.195 -1.756", "H 0.851 2.074 -1.178", "H 2.399 -0.842 -0.486", "H -0.908 -1.346 0.151", "H 0.694 -1.685 -0.189", "H 2.668 -2.286 0.031", "H -1.682 -1.197 2.131", "H -0.236 -0.983 -1.308", "H -2.780 -0.890 1.090"], "held point 1": ["F 1.024 -3.834 -0.890", "Si 0.276 -2.639 -0.189", "F -1.250 -2.998 -0.072", "F 0.893 -2.428 1.239", "Sn 2.169 1.433 0.634", "F 0.456 -1.350 -1.066", "O -2.089 0.656 -0.891", "O -1.277 -0.089 1.370", "O -0.139 1.716 -2.065", "H 3.151 2.414 1.773", "H 3.161 -0.036 0.926", "H 1.023 0.974 1.967", "H -1.762 0.356 0.060", "H -2.344 -0.143 -1.385", "H -1.282 1.106 -1.397", "H -0.421 0.349 1.602", "H -1.887 0.124 2.094", "H 0.608 1.744 -1.413", "H -0.310 2.644 -2.297"], "intermediate 3": ["F -0.291 -3.452 -1.928", "Si -0.177 -1.843 -1.587", "F 1.329 -1.754 -2.164", "F -1.518 -1.496 -2.416", "Sn -2.175 2.367 0.871", "F -0.343 -2.092 0.016", "O -0.037 -0.034 -1.293", "O 1.892 0.846 0.312", "O 0.292 -0.272 2.006", "H -1.583 1.182 2.150", "H -0.471 2.857 0.548", "H -2.035 1.046 -0.384", "H 0.996 0.194 1.431", "H 1.926 1.817 0.372", "H 0.760 0.307 -0.790", "H -0.520 0.380 2.055", "H -0.012 -1.039 1.469", "H 2.812 0.540 0.239", "H -0.846 0.444 -0.908"], "saddle 3": ["F -1.139 1.631 0.171", "Si -0.521 2.062 -1.257", "F -1.397 3.458 -1.338", "F 0.886 2.854 -1.262", "Sn 1.667 -0.362 2.127", "F -1.220 1.458 -2.583", "O 0.505 0.513 -1.268", "O -0.883 -1.715 -1.208", "O -1.158 -1.801 1.455", "H 3.150 -1.208 2.541", "H 2.277 0.392 0.626", "H 1.869 1.044 3.159", "H -1.874 -1.193 1.718", "H 1.202 0.442 -0.564", "H 0.003 -0.363 -1.281", "H -0.422 -2.496 -1.559", "H -1.704 -1.644 -1.725", "H -1.132 -1.795 0.453", "H -0.109 -1.275 1.795"], "the products' complex": ["F -1.244 0.252 -0.241", "Si -0.642 1.783 -0.486", "F 0.257 3.184 -0.586", "F -2.056 2.559 -0.108", "Sn -0.416 -2.884 -0.856", "F -0.936 1.744 -2.123", "O 1.054 0.883 -0.813", "O 0.628 -0.484 2.354", "O -0.169 1.733 1.319", "H -1.903 -2.530 -1.619", "H 0.046 -4.499 -1.189", "H 0.811 -1.842 -1.454", "H 0.160 0.851 1.721", "H -0.557 -2.685 0.840", "H 0.996 -0.045 -1.117", "H 0.284 -1.235 1.838", "H 0.420 2.444 1.621", "H 1.594 -0.572 2.304", "H 1.674 1.345 -1.403"], "saddle 4": ["F -0.970 0.203 1.120", "Si 0.734 0.606 1.195", "F 0.564 1.522 2.551", "F 0.414 1.769 0.035", "Sn 1.219 -1.816 1.986", "F 2.383 0.894 0.979", "O 0.834 -0.715 -1.098", "O -2.364 -0.035 -1.015", "O -1.154 1.749 -2.215", "H 1.594 -1.924 3.672", "H -0.091 -2.915 1.743", "H 2.571 -2.529 1.182", "H -0.517 1.980 -1.506", "H 1.732 -1.052 -1.238", "H 0.692 -0.095 -1.831", "H -2.195 -0.899 -1.436", "H -1.865 -0.024 -0.143", "H -1.895 0.735 -1.609", "H -1.685 2.547 -2.372"], "intermediate 4": ["F -1.739 2.037 -0.742", "Si -0.290 1.169 -0.703", "F -1.174 -0.299 -0.833", "F 0.604 2.576 -0.947", "Sn -0.144 1.161 1.910", "F 1.172 0.245 -0.912", "O -0.376 1.120 -2.678", "O 1.742 -1.780 0.561", "O -0.591 -2.560 0.520", "H 1.249 0.382 2.604", "H -1.462 0.376 2.725", "H -0.112 2.733 2.649", "H -0.723 -3.360 -0.016", "H -0.365 1.993 -3.108", "H -1.138 0.637 -3.044", "H 1.936 -1.435 1.455", "H 0.741 -2.208 0.587", "H -0.966 -1.814 -0.002", "H 1.637 -0.973 -0.028"], "saddle 5": ["F -3.063 -0.294 -0.944", "Si -1.626 0.064 -1.631", "F -1.601 -0.790 -3.001", "F -2.209 1.490 -2.205", "Sn -1.226 1.915 1.550", "F -0.122 0.685 -1.499", "O -0.974 -1.269 -0.558", "O 2.196 0.482 0.746", "O 1.578 -1.766 -0.360", "H 0.338 1.064 2.042", "H -1.547 2.224 3.296", "H -0.322 3.466 1.398", "H 2.001 -0.430 0.322", "H -1.534 -2.016 -0.288", "H 0.007 -1.510 -0.506", "H 1.360 0.766 1.309", "H 2.947 0.382 1.362", "H 2.015 -1.915 -1.217", "H 1.784 -2.548 0.183"]}, "run_times": ["search by a learned potential (OrbMol-v2) plus a model of solvation, 3 runs (11 to 19 atoms): 125 to 1,165 s each on 16 vCPUs (AMD EPYC).", "convergence of saddles, with the descents to their ends, by B3LYP-D4 in C-PCM water, in PySCF, 10 runs (19 atoms): 284 to 759 s each on 8 vCPUs (AMD EPYC, Intel Xeon).", "relaxation of the lowest candidates by B3LYP-D4 in C-PCM water, in PySCF, 7 runs (19 atoms): 141 to 411 s each on 8 vCPUs (AMD EPYC).", "vibrations by B3LYP-D4 in C-PCM water, in PySCF, 13 runs (19 atoms): 254 to 443 s each on 16 vCPUs (AMD EPYC, Intel Xeon).", "def2-TZVPD single points in PySCF, in four functionals in SMD water, and in ωB97M-V also in C-PCM and a vacuum, 21 runs (2 to 19 atoms): 11 to 572 s each on 4 vCPUs (AMD EPYC, Intel Xeon).", "search by a learned potential (OrbMol-v2) plus a model of solvation, 4 runs (2 to 8 atoms): 11 to 125 s each on 4 vCPUs (AMD EPYC, Intel Xeon).", "relaxation of the lowest candidates by B3LYP-D4 in C-PCM water, in PySCF, 9 runs (2 to 11 atoms): 12 to 202 s each on 4 vCPUs (AMD EPYC, Intel Xeon).", "vibrations by B3LYP-D4 in C-PCM water, in PySCF, 6 runs (2 to 11 atoms): 7 to 132 s each on 4 vCPUs (AMD EPYC, Intel Xeon).", "ωB97M-V/def2-QZVPPD single point in SMD water, in PySCF, 12 runs (19 atoms): 167 to 288 s each on 8 vCPUs (AMD EPYC, Intel Xeon).", "ωB97M-V/def2-QZVPPD single point in SMD water, in PySCF, 2 runs (8 to 11 atoms): 44 to 45 s each on 4 vCPUs (AMD EPYC, Intel Xeon)."]}